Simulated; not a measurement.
{"formula": "Mg8Pt4B", "space_group": "Fd-3m", "property": "relaxed structure and formation energy", "method": {"name": "r²SCAN", "program": "our DFT code", "known_error": "On alloys and other crystals with few anions or none in our tests, it missed measured formation enthalpies by 0.05 eV per atom and volumes by 1.5% on average. Its competing phases and elements may have used one too. Put on one zero, their energies agreed within 0.13 meV per atom in nine of ten, but about one magnetic run in fifty ended in another state."}, "notes": ["A learned potential took the relaxation's first steps, and DFT finished it. No distortion of lower symmetry was looked for, except any that an order of spins or orbitals brings, so the crystal may be unstable against one.", "The values with spin–orbit coupling rest on a further run, with no atom moved. All the others leave it out. In our tests on six compounds, our DFT code and VASP differed by 0.01 eV per atom on average in the coupling's effect on the formation energy.", "The hull is built from a list of measured and predicted phases of these elements, in the same method. Most of those were relaxed by a learned potential and then loosely by DFT, which in a few left the potential's cell as it was.", "In our tests the cohesive energies of 22 transition metals missed by 0.4 eV per atom on average, and a compound carries its elements' errors in proportion.", "The states at the Fermi level are averaged over about 0.1 eV.", "A label such as Mg1 counts that element's sites, in the structure's order.", "The formation energy is relative to hcp Mg, fcc Pt and α-rhombohedral B.", "Our list of phases has no other structure of this formula, so none was compared."], "values": {"formation_energy_eV_per_atom": -0.703, "energy_above_hull_meV_per_atom": 0, "cohesive_energy_eV_per_atom": 3.98, "band_gap_eV": 0.0, "states_at_fermi_level_per_eV_per_atom": 0.2, "unenhanced_sommerfeld_coefficient_mJ_per_K2_per_mol_of_atoms": 0.48, "density_g_per_cm3": 7.14, "volume_Å3_per_atom": 17.64, "magnetic_order": "none", "formation_energy_with_spin_orbit_eV_per_atom": -0.682, "band_gap_with_spin_orbit_eV": 0.0, "states_at_fermi_level_with_spin_orbit_per_eV_per_atom": 0.22, "dimensions_of_bonding": 3, "is_polar": false, "nearest_neighbours_Å": {"Pt–B": 2.11, "Mg–B": 2.65, "Mg–Pt": 2.68}, "neighbours": {"Mg1": "2 B at 2.65 Å, 6 Pt at 2.78 Å and 6 Mg at 3.04 Å", "Mg2": "4 Pt (2 at 2.68 and 2 at 2.99 Å) and 10 Mg (2 at 3.04, 4 at 3.18 and 4 at 3.47 Å)", "Pt": "1 B at 2.11 Å and 9 Mg (3 at 2.68, 3 at 2.78 and 3 at 2.99 Å)", "B": "4 Pt at 2.11 Å and 4 Mg at 2.65 Å [distorted BPt₄Mg₄ cube]"}, "shortest_distances_of_other_pairs_Å": {"Pt–Pt": 3.44}, "lowest_mixture_of_other_formulas": [{"formula": "Mg2Pt", "space_group": "I4/mcm", "share_of_atoms": 0.808, "formation_energy_eV_per_atom": -0.739, "structure_is_from": "the Materials Project"}, {"formula": "MgB4", "space_group": "Pnma", "share_of_atoms": 0.096, "formation_energy_eV_per_atom": -0.174, "structure_is_from": "the Materials Project"}, {"formula": "Mg3Pt2", "space_group": "C2/c", "share_of_atoms": 0.096, "formation_energy_eV_per_atom": -0.82, "structure_is_from": "our own calculations"}], "energy_above_that_mixture_meV_per_atom": -10}, "structure": {"origin_choice": 2, "cell": {"a": 12.243}, "sites": [["Mg", "16c", 0, 0, 0], ["Mg", "48f", 0.4245, 0.125, 0.125], ["Pt", "32e", 0.2244, 0.2244, 0.2244], ["B", "8a", 0.125, 0.125, 0.125]], "relaxed_in": "r²SCAN", "before_relaxation": {"source": "a calculated one from the Materials Project", "space_group": "Fd-3m", "origin_choice": 2, "cell": {"a": 12.245}, "sites": [["Mg", "16c", 0, 0, 0], ["Mg", "48f", 0.425, 0.125, 0.125], ["Pt", "32e", 0.2242, 0.2242, 0.2242], ["B", "8a", 0.125, 0.125, 0.125]]}}, "notes_on_the_results": {"notes": ["The relaxed crystal is itself among the listed phases, one from the Materials Project, and the Materials Project or the COD lists a sample in its space group.", "No lower state came from starting with parallel spins."]}, "run_times": {"relaxation_and_ground_state": ["Our DFT code, r²SCAN single point, 4 runs (26 atoms): from 14 s (4×4×4 k-mesh, light settings) to 23 s (4×4×4 k-mesh, spin-polarised, light settings) on 4 vCPUs (AMD EPYC), summing to 81 s.", "Our DFT code, r²SCAN single point (26 atoms, 6×6×6 k-mesh): 11 s on 16 vCPUs (AMD EPYC).", "Our DFT code, r²SCAN relaxation (26 atoms, 5×5×5 k-mesh, 4 steps): 11 s on 16 vCPUs (AMD EPYC).", "Our DFT code, r²SCAN single point with band energies (26 atoms, 5×5×5 k-mesh, bands at 29 k-points): 12 s on 16 vCPUs (AMD EPYC).", "Our DFT code, r²SCAN single point with density of states (26 atoms, 4×4×4 k-mesh, 8×8×8 k-mesh for the density of states): 12 s on 16 vCPUs (AMD EPYC).", "Our DFT code, r²SCAN+SOC single point with density of states (26 atoms, 4×4×4 k-mesh, 8×8×8 k-mesh for the density of states): 61 s on 16 vCPUs (Intel Xeon).", "Together these used 34 vCPU-minutes."]}}